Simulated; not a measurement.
{"formula": "Tl3Re2OBr10", "space_group": "I4/mmm", "property": "effective masses", "method": {"name": "r²SCAN+rVV10 without spin–orbit coupling or phonons, as the bare bands' conductivity masses, averaged over each edge's carriers at 300 K", "program": "The DFT code and BoltzTraP2 26.3.1"}, "notes": ["A carrier's mass is the harmonic mean over directions.", "The distance to the next band is the least at one k-point, among the states within 0.1 eV of the edge.", "The masses are averaged over magnetic domains.", "Spin–orbit coupling on its heavy atoms can change the masses markedly.", "The moments are held in their order, which a real crystal may have lost at 300 K. Another order, even of nearly the same energy, can halve or double a heavy mass.", "The remaining notes are on the crystal's structure and ground state.", "Without a U, the gap in r²SCAN+rVV10 of a compound with moments on an open d shell can be several times too narrow.", "The magnetic orders were compared without spin–orbit coupling, which is strong on Re, and can change which is lowest.", "r²SCAN+rVV10 can choose the wrong magnetic order, or give one to a crystal that really has none."], "caution": "Some of these results are doubtful; see the notes after them.", "structure": {"cell": {"a": 7.331, "c": 17.737}, "sites": [["Tl", "2a", 0, 0, 0], ["Tl", "4d", 0, 0.5, 0.25], ["Re", "4e", 0, 0, 0.3963], ["O", "2b", 0, 0, 0.5], ["Br", "4e", 0, 0, 0.253], ["Br", "16m", 0.2412, 0.2412, 0.3886]], "relaxed_in": "r²SCAN+rVV10", "starting_structure": "a calculated one, made by putting other elements into a structure from the Materials Project or the Crystallography Open Database and relaxing it with the learned potential PET-OMat"}, "values": {"electron_mass_mₑ": 4.7, "electron_masses_by_direction_mₑ": {"in the ab plane": 5.6, "along c": 3.6}, "electron_density_of_states_mass_mₑ": 3.0, "effective_density_of_conduction_states_at_300_K_per_cm3": 1.3e+20, "distance_to_the_next_conduction_band_of_its_spin_eV": 0.66, "hole_mass_mₑ": 2.6, "hole_masses_by_direction_mₑ": {"in the ab plane": 6.7, "along c": 1.2}, "hole_density_of_states_mass_mₑ": 3.4, "effective_density_of_valence_states_at_300_K_per_cm3": 1.6e+20, "distance_to_the_next_valence_band_of_its_spin_eV": 0.14}, "ground_state": {"method": "r²SCAN+rVV10", "program": "dft", "energy_above_hull_meV_per_atom": 49, "magnetic_order": "antiferromagnetic"}, "notes_on_the_results": {"notes": ["The gap of these bands, 0.14 eV, is well under HSE06's, 1.00, so their edges may be other states than the real ones, or have other shapes.", "The magnetic cell is twice as large as the crystal's primitive cell. That folds the bands, so the next band can be the same one, brought from another wavevector.", "The remaining notes are on the crystal's structure and ground state.", "A distortion to a lower symmetry shifts atoms by up to 0.05 Å, which is averaged out in the structure that is given.", "The ground state's band edges weren't searched for again with spin–orbit coupling, so its gap with that may be too wide."], "on_the_method": {"known_error": "We have no test on magnets or on bands as narrow as its electrons', whose masses depend strongly on the functional, and whose real carriers often hop as small polarons."}}, "run_times": {"this_property": ["r²SCAN+rVV10 single point with band energies, 5 runs (32 atoms, 64 k-points, spin-polarised): from 89 s (bands at 18 k-points) to 13 min (bands at 320 k-points) on 16 vCPUs (Intel Xeon), summing to 37 min.", "BoltzTraP2, band interpolation and Boltzmann transport (32 atoms, 8 bands, 199 irreducible k-points): 4 s on 4 vCPUs (AMD EPYC).", "Together these used 9.7 vCPU-hours."]}}